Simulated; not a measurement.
{"material": "Mo(110) on PbF₂(110) (fluorite structure)", "family": "metal films on oxides and halides", "design": {"metal": "Mo(110)", "substrate": "PbF2(110)"}, "interface": "Mo(110) on PbF₂(110) (fluorite structure)", "metal_structure": "bcc", "model": "A clean film on a clean face, at 0 K. It is strained to a common cell with at least six of its atoms to a layer, and never to a smaller one or a multiple of that, even where the two lattices match, so it usually meets the face at many different sites. The work of adhesion is the work to part them, or twice the metal's surface energy if that is less. The contact angle follows from it by the Young–Dupré equation.", "method": "r²SCAN+rVV10 with PAW at 450 eV, in the DFT code. The learned potential PET-MAD searched for the face's reconstruction and the film's placing, and DFT relaxed the lowest that it found, with the ceramic's lower half held and the film's outer layers rigid. There is no dipole correction. Each material's crystal and surface energy, and an insulator's band edges, were calculated once beforehand, and aren't among this design's timed runs.", "check_against_measurements": {"summary": "The work of adhesion was compared with published wetting, mostly read at second hand (Harding 1970, Ogino 1973, Li 1992, Gladkikh 2015, and others). Nearly all is of liquid drops, whose works were divided by 0.78, the median ratio of the liquids' measured tensions to the calculated surface energies. On 46 pairs, changes were 0.73 J/m² off, against 0.84 for predicting none, but changes of substrate alone were no better than predicting none, and Fe, Co and Ni on silica came out about 1 J/m² too low. So the least change is supported only for a change of metal. A single contact angle, fitted to all pairs, does better, at 0.60. Pairs that reacted in the laboratory were left out, though some are allowed here, such as Ti on MgO. The angle was not scored, and the height and the barrier are unchecked. Three pairs that were found later, on Y₂O₃ and BaTiO₃, were missed by 0.4 to 0.6 J/m², and leave those figures nearly as they are. Only 16 of the listed crystals were compared, so the rest are unchecked, as are films of Sb, Bi and compounds.", "properties": {"work of adhesion": {"bar": "missed, with an error in a change of 0.73 J/m² where at most 0.45 was allowed, and 73% of signs right where 80% were needed", "least_change_taken_as_resolved": "0.8 J/m²"}}, "failed": {"a work of adhesion's change between two substrates": "an error in a change of 0.68 J/m², against a bar of 0.45 and 0.60 for predicting no change"}}, "warnings": ["There is no spin–orbit coupling, which weakens the bonds of metallic bismuth, and lowers the conduction edge of a compound of lead or bismuth."], "caution": "Some of these results are doubtful; see the notes after them.", "work_of_adhesion_J_per_m2": 1.02, "work_to_part_J_per_m2": 1.02, "work_to_part_before_sides_relax_J_per_m2": 2.1, "work_to_part_by_PET_MAD_J_per_m2": 0.41, "given_back_as_sides_relax_J_per_m2": {"film": 0.17, "ceramic": 0.91}, "contact_angle_degrees": 134, "metal_surface_energy_J_per_m2": 3.37, "ceramic_surface_energy_mean_of_both_faces_J_per_m2": 0.43, "first_layer_above_highest_ceramic_atom_angstrom": 2.19, "first_layer_to_nearest_ceramic_atom": {"Mo–F": {"least_angstrom": 2.07, "mean_angstrom": 2.83, "film_atoms": 18, "film_atoms_near_the_least": 9, "near_means_within_angstrom": 0.35}, "Mo–Pb": {"least_angstrom": 2.85, "mean_angstrom": 3.34, "film_atoms": 18, "film_atoms_near_the_least": 6, "near_means_within_angstrom": 0.35}}, "in_the_top_angstrom_of_a_cell_of_the_bare_face": "1 Pb and 2 F", "area_angstrom2": 122.7, "film_principal_strains": [0.014, -0.038], "angle_as_laid_between_film_shortest_in_plane_bond_and_face_shortest_repeat_degrees": 21.1, "k_mesh": [3, 2, 1], "electron_barrier_with_HSE06_edges_eV": 2.09, "ceramic_HSE06_gap_on_its_mesh_eV": 5.75, "barrier_range_over_the_middle_atoms_eV": 0.89, "barrier_definition": "The bulk's HSE06 conduction edge, lined up on the electrostatic potential at the slab's middle atoms, less the slab's r²SCAN+rVV10 Fermi level. The range is the span of those atoms' line-ups. That span is between single sites of a thin, relaxed slab, and isn't the mean's error. In 173 test designs the innermost atoms alone moved the mean by at most about 0.25 eV.", "bulk_HSE06_and_r2SCAN_edges_seconds_on_16_CPUs": 18, "crystals": ["PbF₂ is indexed in Fm-3m, with a = 5.891 Å, as DFT relaxed it. It started from the Crystallography Open Database's entry 9014557, which PET-MAD relaxed first."], "structure_relaxed_by_PET_MAD": {"cell_angstrom": [[-8.331, 5.891, 0.0], [-4.165, -11.781, 0.0], [0.0, 0.0, 26.444]], "elements": ["F", "F", "F", "F", "F", "Pb", "Pb", "Pb", "Pb", "Pb", "F", "F", "F", "F", "F", "F", "F", "F", "F", "F", "Pb", "Pb", "Pb", "Pb", "Pb", "F", "F", "F", "F", "F", "F", "F", "F", "F", "F", "Pb", "Pb", "Pb", "Pb", "Pb", "F", "F", "F", "F", "F", "F", "F", "F", "F", "F", "Pb", "Pb", "Pb", "Pb", "Pb", "F", "F", "F", "F", "F", "Mo", "Mo", "Mo", "Mo", "Mo", "Mo", "Mo", "Mo", "Mo", "Mo", "Mo", "Mo", "Mo", "Mo", "Mo", "Mo", "Mo", "Mo", "Mo", "Mo", "Mo", "Mo", "Mo", "Mo", "Mo", "Mo", "Mo", "Mo", "Mo", "Mo", "Mo", "Mo", "Mo", "Mo", "Mo", "Mo", "Mo", "Mo", "Mo", "Mo", "Mo", "Mo", "Mo", "Mo", "Mo", "Mo", "Mo", "Mo", "Mo", "Mo", "Mo", "Mo", "Mo", "Mo", "Mo", "Mo", "Mo", "Mo", "Mo", "Mo", "Mo", "Mo", "Mo", "Mo", "Mo", "Mo", "Mo", "Mo", "Mo", "Mo", "Mo", "Mo"], "positions_angstrom": [[-6.249, -4.524, 5.55], [-6.249, 1.367, 5.55], [-2.083, -4.524, 5.55], [-2.083, 1.367, 5.55], [-10.414, -4.524, 5.55], [-8.324, -5.891, 5.5], [-8.324, -0.001, 5.5], [-4.159, -5.891, 5.5], [-4.159, -0.001, 5.5], [-12.49, -5.891, 5.5], [-6.249, -1.369, 5.549], [-10.414, -7.26, 5.549], [-2.084, -1.369, 5.549], [-6.249, -7.26, 5.549], [-10.414, -1.369, 5.549], [-8.331, -1.473, 7.384], [-8.331, 4.418, 7.384], [-4.165, -1.473, 7.384], [-8.331, -7.363, 7.384], [-4.165, -7.363, 7.384], [-6.248, -2.945, 7.384], [-6.248, 2.945, 7.384], [-2.083, -2.945, 7.384], [-6.248, -8.836, 7.384], [-10.413, -2.945, 7.384], [-8.331, -4.418, 7.384], [-8.331, 1.473, 7.384], [-4.165, -4.418, 7.384], [-4.165, 1.473, 7.384], [-4.165, -10.309, 7.384], [-6.229, -4.454, 9.538], [-6.273, 1.596, 9.769], [-1.988, -4.575, 9.525], [-2.05, 1.384, 9.487], [-10.45, -4.47, 9.517], [-8.312, -5.857, 9.601], [-8.32, 0.016, 9.583], [-4.244, -6.083, 9.53], [-4.115, 0.072, 9.558], [-0.085, 0.052, 9.546], [-6.16, -1.367, 9.574], [-6.239, 4.47, 9.523], [-2.163, -1.376, 9.491], [-6.327, -7.169, 9.358], [-10.126, -1.512, 9.703], [-8.09, -1.553, 11.989], [-9.106, 4.334, 12.014], [-3.81, -0.721, 11.99], [-9.193, -6.705, 12.051], [-4.093, -8.364, 10.612], [-6.014, -2.949, 11.586], [-6.608, 3.174, 11.531], [-2.502, -3.097, 11.626], [-6.237, -8.795, 11.85], [-10.402, -3.044, 11.561], [-7.67, -4.552, 12.029], [-8.528, 1.375, 11.995], [-4.863, -5.414, 11.945], [-4.589, 2.034, 12.08], [-3.296, -11.288, 12.016], [-14.54, 6.224, 14.352], [-11.908, 5.245, 14.061], [-9.441, 4.317, 14.166], [-15.214, 9.22, 14.467], [-16.327, 4.319, 14.108], [-13.815, 3.269, 14.418], [-11.293, 2.308, 14.407], [-8.807, 1.344, 14.107], [-15.718, 1.35, 14.178], [-13.1, 0.376, 13.996], [-10.632, -0.599, 14.314], [-17.485, -0.661, 14.112], [-14.998, -1.576, 14.372], [-12.458, -2.544, 14.335], [-18.241, 2.346, 14.411], [-12.68, 8.166, 14.193], [-14.267, -4.566, 14.312], [-11.794, -5.471, 14.054], [-14.887, 7.725, 16.453], [-12.322, 6.75, 16.424], [-9.77, 5.76, 16.433], [-7.236, 4.801, 16.44], [-16.732, 5.767, 16.421], [-14.169, 4.799, 16.439], [-11.604, 3.822, 16.474], [-9.102, 2.821, 16.457], [-16.027, 2.818, 16.458], [-13.507, 1.821, 16.462], [-10.955, 0.838, 16.464], [-17.896, 0.843, 16.432], [-15.332, -0.11, 16.432], [-12.791, -1.104, 16.466], [-10.202, -2.085, 16.454], [-17.18, -2.082, 16.468], [-14.67, -3.074, 16.469], [-12.105, -4.055, 16.465], [-14.528, 6.256, 18.721], [-11.982, 5.274, 18.721], [-9.437, 4.292, 18.721], [-15.222, 9.201, 18.721], [-16.379, 4.292, 18.721], [-13.834, 3.311, 18.721], [-11.288, 2.329, 18.721], [-8.742, 1.347, 18.721], [-15.685, 1.347, 18.721], [-13.139, 0.365, 18.721], [-10.594, -0.616, 18.721], [-17.536, -0.616, 18.721], [-14.99, -1.598, 18.721], [-12.445, -2.58, 18.721], [-18.23, 2.329, 18.721], [-12.676, 8.22, 18.721], [-14.296, -4.544, 18.721], [-11.751, -5.525, 18.721], [-14.875, 7.729, 20.944], [-12.329, 6.747, 20.944], [-9.784, 5.765, 20.944], [-7.238, 4.783, 20.944], [-16.726, 5.765, 20.944], [-14.18, 4.783, 20.944], [-11.635, 3.802, 20.944], [-9.09, 2.82, 20.944], [-16.032, 2.82, 20.944], [-13.486, 1.838, 20.944], [-10.941, 0.856, 20.944], [-17.883, 0.856, 20.944], [-15.338, -0.126, 20.944], [-12.792, -1.107, 20.944], [-10.247, -2.089, 20.944], [-17.189, -2.089, 20.944], [-14.643, -3.071, 20.944], [-12.098, -4.053, 20.944]]}, "structure_relaxed_by_DFT": {"cell_angstrom": [[-8.331, 5.891, 0.0], [-4.165, -11.781, 0.0], [0.0, 0.0, 26.444]], "elements": ["F", "F", "F", "F", "F", "Pb", "Pb", "Pb", "Pb", "Pb", "F", "F", "F", "F", "F", "F", "F", "F", "F", "F", "Pb", "Pb", "Pb", "Pb", "Pb", "F", "F", "F", "F", "F", "F", "F", "F", "F", "F", "Pb", "Pb", "Pb", "Pb", "Pb", "F", "F", "F", "F", "F", "F", "F", "F", "F", "F", "Pb", "Pb", "Pb", "Pb", "Pb", "F", "F", "F", "F", "F", "Mo", "Mo", "Mo", "Mo", "Mo", "Mo", "Mo", "Mo", "Mo", "Mo", "Mo", "Mo", "Mo", "Mo", "Mo", "Mo", "Mo", "Mo", "Mo", "Mo", "Mo", "Mo", "Mo", "Mo", "Mo", "Mo", "Mo", "Mo", "Mo", "Mo", "Mo", "Mo", "Mo", "Mo", "Mo", "Mo", "Mo", "Mo", "Mo", "Mo", "Mo", "Mo", "Mo", "Mo", "Mo", "Mo", "Mo", "Mo", "Mo", "Mo", "Mo", "Mo", "Mo", "Mo", "Mo", "Mo", "Mo", "Mo", "Mo", "Mo", "Mo", "Mo", "Mo", "Mo", "Mo", "Mo", "Mo", "Mo", "Mo", "Mo", "Mo", "Mo"], "positions_angstrom": [[-6.249, -4.524, 5.55], [-6.249, 1.367, 5.55], [-2.083, -4.524, 5.55], [-2.083, 1.367, 5.55], [-10.414, -4.524, 5.55], [-8.324, -5.891, 5.5], [-8.324, -0.001, 5.5], [-4.159, -5.891, 5.5], [-4.159, -0.001, 5.5], [-12.49, -5.891, 5.5], [-6.249, -1.369, 5.549], [-10.414, -7.26, 5.549], [-2.084, -1.369, 5.549], [-6.249, -7.26, 5.549], [-10.414, -1.369, 5.549], [-8.331, -1.473, 7.384], [-8.331, 4.418, 7.384], [-4.165, -1.473, 7.384], [-8.331, -7.363, 7.384], [-4.165, -7.363, 7.384], [-6.248, -2.945, 7.384], [-6.248, 2.945, 7.384], [-2.083, -2.945, 7.384], [-6.248, -8.836, 7.384], [-10.413, -2.945, 7.384], [-8.331, -4.418, 7.384], [-8.331, 1.473, 7.384], [-4.165, -4.418, 7.384], [-4.165, 1.473, 7.384], [-4.165, -10.309, 7.384], [-6.166, -4.483, 9.478], [-6.314, 1.578, 9.694], [-2.011, -4.586, 9.492], [-2.058, 1.382, 9.427], [-10.47, -4.52, 9.411], [-8.299, -5.879, 9.6], [-8.308, 0.021, 9.633], [-4.225, -6.124, 9.542], [-4.138, 0.127, 9.572], [-0.094, 0.038, 9.541], [-6.174, -1.344, 9.534], [-6.16, 4.505, 9.42], [-2.196, -1.374, 9.455], [-6.306, -7.213, 9.376], [-10.161, -1.523, 9.723], [-8.062, -1.598, 11.798], [-9.224, 4.368, 11.866], [-3.752, -0.725, 11.884], [-9.185, -6.658, 11.909], [-4.057, -8.518, 10.543], [-5.954, -2.95, 11.432], [-6.638, 3.232, 11.449], [-2.574, -3.084, 11.436], [-6.21, -8.878, 11.774], [-10.349, -3.142, 11.432], [-7.594, -4.558, 11.884], [-8.62, 1.411, 11.795], [-4.824, -5.378, 11.845], [-4.596, 2.092, 11.837], [-3.301, -11.338, 11.898], [-14.54, 6.251, 14.195], [-11.977, 5.271, 13.99], [-9.41, 4.288, 14.012], [-15.242, 9.2, 14.298], [-16.334, 4.326, 13.975], [-13.83, 3.303, 14.252], [-11.284, 2.323, 14.236], [-8.784, 1.342, 13.957], [-15.713, 1.368, 14.023], [-13.109, 0.38, 13.92], [-10.609, -0.6, 14.17], [-17.551, -0.649, 13.996], [-15.005, -1.557, 14.198], [-12.451, -2.551, 14.173], [-18.237, 2.366, 14.239], [-12.693, 8.194, 14.023], [-14.278, -4.57, 14.177], [-11.741, -5.496, 13.966], [-14.878, 7.723, 16.305], [-12.326, 6.754, 16.283], [-9.776, 5.764, 16.272], [-7.25, 4.811, 16.3], [-16.726, 5.776, 16.283], [-14.184, 4.795, 16.301], [-11.611, 3.828, 16.317], [-9.104, 2.817, 16.31], [-16.03, 2.832, 16.3], [-13.51, 1.823, 16.306], [-10.946, 0.852, 16.303], [-17.887, 0.851, 16.285], [-15.348, -0.108, 16.268], [-12.796, -1.096, 16.305], [-10.224, -2.069, 16.3], [-17.198, -2.083, 16.307], [-14.67, -3.069, 16.29], [-12.1, -4.042, 16.31], [-14.531, 6.262, 18.538], [-11.985, 5.281, 18.538], [-9.44, 4.299, 18.538], [-15.225, 9.208, 18.538], [-16.382, 4.299, 18.538], [-13.837, 3.317, 18.538], [-11.291, 2.335, 18.538], [-8.746, 1.354, 18.538], [-15.688, 1.354, 18.538], [-13.142, 0.372, 18.538], [-10.597, -0.61, 18.538], [-17.539, -0.61, 18.538], [-14.994, -1.592, 18.538], [-12.448, -2.574, 18.538], [-18.233, 2.335, 18.538], [-12.68, 8.226, 18.538], [-14.3, -4.537, 18.538], [-11.754, -5.519, 18.538], [-14.878, 7.735, 20.761], [-12.332, 6.753, 20.761], [-9.787, 5.772, 20.761], [-7.242, 4.79, 20.761], [-16.729, 5.772, 20.761], [-14.184, 4.79, 20.761], [-11.638, 3.808, 20.761], [-9.093, 2.826, 20.761], [-16.035, 2.826, 20.761], [-13.49, 1.844, 20.761], [-10.944, 0.863, 20.761], [-17.886, 0.863, 20.761], [-15.341, -0.119, 20.761], [-12.795, -1.101, 20.761], [-10.25, -2.083, 20.761], [-17.192, -2.083, 20.761], [-14.647, -3.064, 20.761], [-12.101, -4.046, 20.761]]}, "notes_on_the_results": {"warnings": ["The ceramic's top, from which the height is taken, is at its highest F, and 0.35 Å above the bare face's. Of the atoms in its outer 1 Å, 9 of 10 F have risen by 0.29 to 0.41 Å, 1 of 5 Pb has risen by 0.22 Å, 1 of 10 F has sunk by 0.96 Å and 4 of 5 Pb have sunk by 0.11 to 0.12 Å.", "The ceramic itself would cleave for less than the work of adhesion, at 0.86 J/m²."]}, "run_times": ["search of a film's placings with PET-MAD (132 atoms): 178 s on 16 vCPUs (AMD EPYC).", "r²SCAN+rVV10 relaxation of a slab, 6 runs (60 to 132 atoms): 63 to 1,338 s each on 16 vCPUs (AMD EPYC, Intel Xeon).", "r²SCAN+rVV10 levels of a slab (132 atoms): 153 s on 16 vCPUs (Intel Xeon)."]}